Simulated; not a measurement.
{"formula": "Sr2NiScPO3", "space_group": "P4/nmm", "property": "magnetic ground state among collinear orders", "method": {"name": "r²SCAN", "program": "dft", "known_error": "On oxides and halides that come out as metals without a U in our tests, it told rightly whether a magnet has a net moment or is an antiferromagnet in 25 of 44, and gave moments to 32 of 38 that have no magnetic order. Its competing phases and elements may have used one too. Put on one zero, their energies agreed within 0.13 meV per atom in nine of ten, but about one magnetic run in fifty ended in another state."}, "values": {"magnetic_order": "none", "kind_of_order_is_decided_in_this_method": true, "net_moment_μB_per_formula_unit": 0.0}, "structure": {"origin_choice": 2, "cell": {"a": 4.032, "c": 15.245}, "sites": [["Sr", "2c", 0.25, 0.25, 0.1766], ["Sr", "2c", 0.25, 0.25, 0.4111], ["Ni", "2a", 0.75, 0.25, 0], ["Sc", "2c", 0.25, 0.25, 0.699], ["P", "2c", 0.25, 0.25, 0.9333], ["O", "2c", 0.25, 0.25, 0.5691], ["O", "4f", 0.75, 0.25, 0.2789]], "relaxed_in": "r²SCAN", "starting_structure": "a calculated one from the Open Quantum Materials Database"}, "ground_state": {"method": "r²SCAN", "program": "dft", "energy_above_hull_meV_per_atom": 0}, "notes_on_the_results": {"notes": ["No lower state came from starting with parallel or opposed spins."]}}